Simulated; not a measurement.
{"formula": "CeS", "space_group": "Fm-3m", "property": "the elastic constants, and the bulk, shear and Young's moduli", "method": {"name": "small strains, starting from the crystal as relaxed in LAK", "program": "VASP 6.6.1", "run_in": "LAK", "as_run": ["VASP strained the relaxed crystal, in LAK."], "in_general": "The cell is strained slightly along each independent direction, its atoms are relaxed, and the elastic constants are read from the stresses, in the ground state's own method and magnetic order. The moduli are Hill's means for a dense polycrystal at 0 K. They say how a perfect crystal gives at first, and nothing of when it yields or breaks. Our DFT code, VASP or ABINIT gives the forces and stresses, and our own scripts fit the constants to them. Outside our DFT code they also relax the atoms, and they correct VASP's stress for its cutoff.", "caveats": ["The ground state's runs didn't search the filling of the open d or f shell, so a state of lower energy, perhaps with a gap, may have been missed."]}, "notes": ["VASP strained the relaxed crystal, in LAK."], "caution": "Some of these results are doubtful; see the notes after them.", "structure": {"cell": {"a": 5.899}, "sites": [["Ce", "4a", 0, 0, 0], ["S", "4b", 0.5, 0.5, 0.5]], "relaxed_in": "LAK", "starting_structure": "a measured one from the Crystallography Open Database"}, "values": {"bulk_modulus_in_GPa": 74, "shear_modulus_in_GPa": 41, "Young's_modulus_in_GPa": 103}, "notes_on_the_results": {"notes": ["Elastic constants in GPa (atoms relaxed under strains of about 2%, averaged over magnetic domains): C₁₁ = 180, C₁₂ = 20.7, C₄₄ = 24.9.", "A polycrystal, by Hill's mean: bulk modulus 73.8 GPa, shear modulus 40.6 GPa, Young's modulus 103 GPa, Poisson's ratio 0.27. The crystal is so anisotropic that the mean is only a rough guide, since Reuss's and Voigt's bounds put the shear modulus between 34.3 and 46.8 GPa."]}, "run_times": {"this_calculation": ["The learned potential PET-OMat, finite-difference Hessian to precondition DFT's relaxation, 5 runs (8 atoms): 1 to 9 s each on 4 vCPUs (Intel Xeon), summing to 21 s.", "VASP, LAK relaxation in a fixed cell for the elastic constants, 5 runs (8 atoms, 12×12×12 k-mesh, spin-polarised): from 13 min (1 step) to 4.6 h (2 steps) on 32 vCPUs, summing to 7.1 h.", "Together these used 228 vCPU-hours."]}}